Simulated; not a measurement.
{"formula": "BaLaIn2Sn2", "space_group": "P-3m1", "property": "electric field gradients and quadrupole couplings", "method": {"name": "r²SCAN", "program": "dft", "known_error": "In our tests on 74 crystals, 83 quadrupole couplings of various elements lay typically 10% from the measured ones, and within 25% four times in five, though small ones can be far off."}, "notes": ["The gradients are for atoms at rest. Vzz is the tensor's principal value of largest size. A coupling is the size of eQVzz/h, for the isotope's tabulated quadrupole moment Q (Stone, IAEA, INDC(NDS)-0833, 2021).", "Spin–orbit coupling is left out, which can move the gradients at and beside In and Sn. In our tests it moved some heavy elements' by next to nothing, and Bi's in Bi₂Se₃ by over half."], "caution": "Some of these results are doubtful; see the notes after them.", "structure": {"cell": {"a": 4.731, "c": 10.246}, "sites": [["Ba", "1a", 0, 0, 0], ["La", "1b", 0, 0, 0.5], ["In", "2d", "1/3", "2/3", 0.22], ["Sn", "2d", "1/3", "2/3", 0.6841]], "relaxed_in": "r²SCAN", "starting_structure": "a calculated one from the Alexandria database"}, "values": {"sites": {"Ba": {"Vzz_1e21_V_per_m2": 4.09, "asymmetry": 0.0, "isotope": "137Ba", "quadrupole_coupling_size_MHz": 23.3, "highest_NQR_line_MHz": 11.7}, "La": {"Vzz_1e21_V_per_m2": 4.12, "asymmetry": 0.0, "isotope": "139La", "quadrupole_coupling_size_MHz": 20.5, "highest_NQR_line_MHz": 4.4}, "In": {"Vzz_1e21_V_per_m2": -2.47, "asymmetry": 0.0, "Vzz_axis": "along c", "isotope": "115In", "quadrupole_coupling_size_MHz": 46.0, "highest_NQR_line_MHz": 7.67}, "Sn": {"Vzz_1e21_V_per_m2": 2.87, "asymmetry": 0.0}}}, "ground_state": {"method": "r²SCAN", "program": "dft", "energy_above_hull_meV_per_atom": 33, "magnetic_order": "none"}, "notes_on_the_results": {"notes": ["By Löwdin's projections, In's p orbital along the axis of Vzz holds 0.78 electrons, and the two across it 0.66 each on average. These counts move charge from anions to cations, so they compare only between sites with like neighbours, and to about 0.03 electron. In our tests an imbalance of under 0.2 electron followed the gradient poorly.", "At Ba, La and Sn, a coarser mesh of k-points may change the gradient by up to a quarter, or by 0.04 × 10²¹ V/m² where it is small."]}, "run_times": {"this_property": ["r²SCAN single point with electric field gradients (6 atoms, 2,312 k-points): 11 s on 16 vCPUs (AMD EPYC).", "r²SCAN single point with electric field gradients (6 atoms, 1,125 k-points): 26 s on 4 vCPUs (AMD EPYC).", "r²SCAN single point (6 atoms, 540 k-points): 24 s on 4 vCPUs (AMD EPYC).", "Together these used 6.3 vCPU-minutes."]}}